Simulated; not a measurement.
{"formula": "Y3TaO7", "space_group": "C222_1", "property": "point defect", "of": {"defect": "Y on Ta's site"}, "method": {"name": "r²SCAN supercell at one k-point, searched from several starting structures in PBEsol, corrected for its size, and set against HSE06's band edges", "program": "VASP 6.6.1, with our DFT code for the band edges and the permittivity, and pydefect 0.10.1 for the correction", "known_error": "This sort of defect wasn't checked systematically, but donors' levels deeper than 0.1 eV were 0.4 eV from measured ones on average, and anion vacancies' 0.6 eV, and localised holes were up to 0.8 eV too deep; formation energies were 0.5 eV off for Schottky and Frenkel pairs, nearly all in halides, and a like calculation of neutral oxygen vacancies was 0.8 eV off."}, "notes": ["Charges from +2 to −2 were calculated, in a supercell of 66 atoms whose images lie 9.8 Å apart. There, at one mean-value k-point, away from Γ, VASP relaxed twelve defect structures with PBEsol, and then, with r²SCAN, the best at each charge that the defect held. A relaxation stops, often at its first step in the second functional, once it is predicted to gain under 4 meV more in the first or 8 meV in the second, and that gain is counted. One that runs out of steps may have up to 50 meV left. The size correction (after Kumagai and Oba) uses a static permittivity of 22 to 24 by axis.", "The remaining notes are on the crystal's structure and ground state.", "In a wide-gap oxide of Ti, V, Nb, Ta, Mo or W, the gap in r²SCAN is typically 0 to 15% below the measured edge of absorption, by our tests."], "caution": "Some of these results are doubtful; see the notes after them.", "values": {"host_band_gap_eV": 5.15, "stable_charges": [0, -1, -2], "transition_levels": [{"charges": "0/-1", "above_valence_band_eV": null, "below_conduction_band_eV": null}, {"charges": "-1/-2", "above_valence_band_eV": 1.3, "below_conduction_band_eV": 3.85, "kind": "hole localised at the defect"}], "formation_energy_with_fermi_level_at_valence_band_top_eV": {"0": 3.32, "-1": 3.65, "-2": 4.94}, "formation_energy_with_fermi_level_in_mid_gap_eV": -0.2, "growth_for_these_energies": {"favours_the_defect": "most", "chemical_potentials_from_elements_at_0_K_eV": {"Y": -8.03, "Ta": -9.08}, "in_equilibrium_with": ["O₂ gas at 1000 K and 1 bar", "solid Y₂O₃ from the Materials Project"]}, "opposite_growth": {"chemical_potentials_from_elements_at_0_K_eV": {"Y": -2.77, "Ta": 0.0}, "in_equilibrium_with": ["elemental Ta", "solid YTaO₄ from the Materials Project"], "adds_to_formation_energy_eV": 3.82}, "unpaired_electrons": {"0": 0, "-1": 1, "-2": 0}, "capture_of_a_carrier": {"charge_before": -1, "captures": "electron", "zero_phonon_line_eV": 3.85, "relaxation_energy_eV": 1.37, "mean_phonon_energy_meV": 54, "huang_rhys_factor": 25.6, "classical_barrier_to_nonradiative_capture_eV": 1.12, "emission_peak_if_radiative_eV": 2.48, "emission_width_at_300_K_eV": 0.72}}, "structure": {"cell": {"a": 7.505, "b": 10.491, "c": 7.432}, "sites": [["Y", "4a", -0.0324, 0, 0], ["Y", "8c", 0.2328, 0.2675, 0.2579], ["Ta", "4a", 0.4982, 0, 0], ["O", "4b", 0, 0.1396, 0.25], ["O", "4b", 0, 0.433, 0.25], ["O", "4b", 0, 0.8712, 0.25], ["O", "8c", 0.1804, 0.3717, 0.5425], ["O", "8c", 0.2046, 0.3772, 0.9755]], "relaxed_in": "r²SCAN", "starting_structure": "a measured one from the Crystallography Open Database"}, "ground_state": {"method": "r²SCAN", "program": "our DFT code", "energy_above_hull_meV_per_atom": 0, "magnetic_order": "none"}, "notes_on_the_results": {"notes": ["Aligned by the mean electrostatic potential, HSE06's valence-band top lies 0.73 eV below r²SCAN's, and its conduction-band bottom 0.34 eV above r²SCAN's, whose gap is 4.08 eV with the supercell's settings. These values leave out spin–orbit coupling, which narrows the ground state's gap by 0.07 eV. Unless it is said below, a deep level stays put while those edges move, so its depth changes by that edge's shift.", "The level (0/−1) isn't settled, since if the localised hole comes out too deep, it comes out too near the valence band. The crossing (0/−2) doesn't depend on that, and lies 0.81 eV above the valence-band top. At the level (−1/−2) the hole is localised on a pair of O that were 2.69 Å apart. Its energy is taken from the orbital that it empties, in the distorted cell with that orbital filled, since r²SCAN would spread it out, and moves with the valence-band top from r²SCAN to HSE06.", "At a charge of −2, it has 6 O at 2.15 to 2.22 Å, where Ta had 6 O at 1.93 to 2.02 Å. At a charge of 0, it has 6 O at 2.08 to 2.28 Å, where Ta had 6 O at 1.93 to 2.02 Å, and lies 0.3 Å off the site, and 2 O atoms have moved 0.8 Å off their sites. At a charge of −1 the defect has the localised hole. It is shared by two O, which close from 2.69 to 2.36 Å and hold 48% and 28% of its orbital.", "At a charge of −1 the defect can capture an electron from the conduction-band bottom, which frees 3.85 eV. The atoms then move, by 3.4 amu^½ Å in mass-weighted distance, and give 1.37 eV to phonons, so the emission peaks at 2.48 eV. Of that relaxation, 0.35 eV is the correction for the cell's size, mostly for the ions' polarisation beyond it. The motion and its forces are only those within the cell. By the forces that set off that motion, the phonons' mean energy is 54 meV, and so the Huang–Rhys factor is 26. That makes the band 0.64 eV wide at half its height in the cold, and 0.72 eV at 300 K. The two states' parabolas cross 1.1 eV up, which is the classical barrier to capture without light. Any error in HSE06's gap passes into these energies. Stiff modes rule the phonons' mean energy, so the Huang–Rhys factor is a lower bound. The electron is taken from its band's edge, though by this method it first traps itself in this crystal, by 0.84 eV, which would lower the zero-phonon line by as much. In our tests in GaN, this method's emission peaks were 0.15 to 0.9 eV too low.", "These further numbers aren't settled. A state at a charge of +1 isn't counted, since this method can't put a further, loosely held hole on the same footing as the trapped first one. If it is counted, then by r²SCAN's own states, at +1, 0 and −2, without the trapped one, (+1/0) lies 0.04 eV above the valence-band top. A carrier in a wide orbital is counted from its band edge there, and moves with it from r²SCAN to HSE06. The energy of so spread a hole depends on the cell. At its one k-point, the perfect crystal's highest filled level lies 0.23 eV below the valence-band top.", "By this method a hole also traps itself in the perfect crystal, by 0.67 eV, so no more than the rest of its depth binds it to the defect.", "These numbers aren't settled, and are only for information. Counted from the valence-band top, the runs put the level (0/−1) at 0.33 eV.", "O₂ is taken as no richer than at 1000 K and 1 bar, and all else is at 0 K. With the Fermi level less than 2.67 eV below the conduction-band bottom its energy is below zero, so it would form until it had pushed the Fermi level back.", "This Y has no valence electron left to give once the defect's charge is −2, so at 0 the further holes are on the host's atoms, some of which may have formed a new bond. Only the nearest neighbours are listed, so longer bonds may be left out. Where Y has a partly filled d shell, its levels are less sure, since r²SCAN misplaces such a shell. In such a compound of Ta, HSE06's gap may be too wide as well as too narrow, and the levels' depths err with it. The edges' error also passes into the formation energies of charged states, and of those with a shallow or localised carrier.", "Another form of this crystal is 1 meV per atom lower, so this one may be unstable to a distortion that this supercell can't hold."]}, "run_times": {"this_property": ["Our DFT code, r²SCAN single point (22 atoms, 36 k-points): 15 s on 4 vCPUs (AMD EPYC).", "Our DFT code, HSE06 single point with band energies (22 atoms, 3×3×3 k-mesh, bands at 4 k-points): 82 s on 16 vCPUs (AMD EPYC).", "Our DFT code, r²SCAN single point with band energies (22 atoms, 64 k-points, bands at 4 k-points): 20 s on 4 vCPUs (AMD EPYC).", "Our DFT code, r²SCAN DFPT Γ-point phonons, permittivity and Born charges with their ground state (22 atoms, 36 k-points, further k-points of its own for the field's response): 81 s on 16 vCPUs (AMD EPYC).", "pydefect, finite-size charge corrections, 19 runs: 2 to 4 s each on 4 vCPUs (AMD EPYC), summing to 54 s.", "Its runs, timed or not, include those on the perfect crystal, and any on an element, but not those behind its hull of competing phases."]}}